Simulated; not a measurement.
{"formula": "Sr3IrN3", "space_group": "P6_3/m", "property": "magnetic moments under pressure", "method": {"name": "r²SCAN, from cells of slightly less and more volume with the shape and atoms relaxed, at 0 K", "program": "dft", "known_error": "In our tests of r²SCAN on three strongly magnetic metals, the net moment's fall with pressure was within 12% of the measured one in two of them, but three times too small in YFe₂, and in 29 crystals whose d ln m/d ln V was 1 or more, another meta-GGA found no magnetic order in half, and typically differed by a factor of two in the rest."}, "notes": ["The values leave out spin–orbit coupling.", "The remaining notes are on the crystal's structure and ground state.", "r²SCAN can give a metal moments that are too large, or that the real one lacks, and can choose the wrong order."], "structure": {"cell": {"a": 7.696, "c": 5.294}, "sites": [["Sr", "6h", 0.3623, 0.0973, 0.25], ["Ir", "2c", "1/3", "2/3", 0.25], ["N", "6h", 0.1059, 0.6992, 0.25]], "relaxed_in": "r²SCAN", "starting_structure": "a calculated one from the Materials Project"}, "values": {"log_moment_slope_with_log_volume": 1.29, "hydrostatic_bulk_modulus_GPa": 73.1}, "ground_state": {"method": "r²SCAN", "program": "dft", "energy_above_hull_meV_per_atom": 40, "magnetic_order": "ferromagnetic"}, "notes_on_the_results": {"notes": ["With 2% less and more volume (steps of 0.02 in ln V), and the shape and atoms relaxed, in the same magnetic order, the pressure changes by +1.54 and −1.38 GPa, which is a bulk modulus of 73.1 GPa. Each 1% of volume changes a by 0.36% and c by 0.27%.", "The integral of the spin density's size, which is 0.14 μB per atom, changes by −2.77% when squeezed and by +2.40% when stretched, so d ln m/d ln V is 1.29. The net moment changes by −0.023 and +0.019 μB per formula unit."]}, "run_times": {"this_property": ["r²SCAN relaxation in a fixed cell, 9 runs (14 atoms, 320 k-points, spin-polarised): from 69 s (4 steps) to 2.5 min (7 steps) on 16 vCPUs (AMD EPYC), summing to 14 min."]}}